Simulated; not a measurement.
{"formula": "ZrGa3", "space_group": "I4/mmm", "property": "surface energy and work function", "of": {"face": "(0 0 1)", "terminations": ["Ga, with Zr at 0.08 Å beneath it as cut", "2 Ga, with Ga at 2.21 Å beneath it as cut"]}, "method": {"name": "r²SCAN on a slab", "program": "dft", "known_error": "In our r²SCAN tests, work functions were 0.2 eV too low on average and up to 0.7 (37 faces of 16 crystals), and five elements' mean surface energies within 21% of measurement; compounds' are untested."}, "notes": ["The surface stress is rough: in our test on one face of a metal, it went from 0.8 to 1.9 N/m with the mesh and the thickness.", "The cut breaks 25.6 Ga–Ga (2.97 Å) and 25.6 Zr–Ga (3.03 Å) bonds per nm², for the two new faces together.", "The slab's two sides differ, so its energy and stress are their means, and any pair of numbers is in the order of the terminations.", "The slab is bare and stoichiometric. A learned potential (PET-OMat) chose its cut and starting positions, from which r²SCAN relaxed it, with its middle held. A reconstruction may have been missed, and no other thickness was tried."], "structure": {"cell": {"a": 3.951, "c": 17.465}, "sites": [["Zr", "4e", 0, 0, 0.1184], ["Ga", "4c", 0, 0.5, 0], ["Ga", "4d", 0, 0.5, 0.25], ["Ga", "4e", 0, 0, 0.3767]], "relaxed_in": "r²SCAN", "starting_structure": "a calculated one from the Materials Project", "slab": {"atoms": 16, "thickness_A": 17.5, "surface_cell": {"a": 3.95, "b": 3.95, "gamma": 90.0}}}, "values": {"mean_surface_energy_J_per_m2": 1.28, "work_function_eV": [3.92, 4.43], "mean_tensile_surface_stress_averaged_over_directions_N_per_m": 0.4, "outer_atoms_move_out_from_slab_middle_A": [{"Ga": 0.16}, {"Ga": -0.01}]}, "ground_state": {"method": "r²SCAN", "program": "dft", "energy_above_hull_meV_per_atom": 0, "magnetic_order": "none"}, "run_times": {"this_property": ["The learned potential PET-OMat, first guess at the structure, which DFT may not use (8 atoms): 7 s on 4 vCPUs (Intel Xeon).", "The learned potential PET-OMat, screening and relaxations of candidate slabs, 3 runs (at most 112 atoms): from 28 s (1 face) to 3.7 min (14 faces) on 16 vCPUs (AMD EPYC), summing to 5.0 min.", "r²SCAN relaxation in a fixed cell, 4 runs (cell with vacuum): from 36 s (16 atoms, 100 k-points, 5 steps) to 82 s (48 atoms, 20 k-points, 5 steps) on 16 vCPUs (Intel Xeon), summing to 4.7 min.", "r²SCAN single point, 5 runs: from 27 s (16 atoms, 714 k-points) to 2.1 min (48 atoms, 42 k-points, cell with vacuum) on 16 vCPUs, summing to 5.8 min.", "r²SCAN single point, 3 runs: from 59 s (8 atoms, 1,568 k-points) to 97 s (8 atoms, 1,428 k-points) on 4 vCPUs (Intel Xeon), summing to 3.7 min.", "Together these used 4.4 vCPU-hours.", "These runs were for 4 cuts of its faces together."]}}